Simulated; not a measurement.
{"material": "amorphous SiO₂/largely crystalline HfO₂ with an oxide layer of 50% Mo and 50% Zr", "family": "dipole layers between amorphous silica and largely crystalline hafnia", "design": {"dopant": "Zr", "codopant": "Mo", "share": 50}, "added_cations_1e14_per_cm2": {"Mo": 3.63, "Zr": 3.63}, "method": "Learned potentials made this structure. NEP89 quenched the two films, and PET-MAD relaxed them, and then, with every mass set to 25 u, melted the middle of the stack at 5000 K, held it at 3200 K for 4.5 ps, cooled it to 1400 K in 9 ps and then to 100 K, and relaxed it. r²SCAN at 500 eV (PAW, Γ point, dipole correction) then relaxed it for up to 12 steps, towards 0.12 eV/Å. Atoms tagged 0 stayed where the potentials put them, and those tagged 2 moved as one body. The undoped stacks' and crystalline oxides' values were calculated beforehand in the DFT code, with the same PAW files. A threshold shift is the vacuum step of a blank, which is the same stack with a layer of HfO₂, less this stack's.", "check_against_measurements": "This method missed its check: for six elements, differences between mean shifts were 0.32 V off, where 0.25 was allowed and predicting no change gives 0.44. That supports a large change's direction, and not its size. The other quantities are unchecked. No measured shift was compared for Mo. No measured shift was compared for Zr.", "limits": "There is no silicon channel, gate metal or fixed charge, and the layer was put at the interface by hand. The potentials have no explicit long-range electrostatics. PET-MAD's energies favour large dipoles more than r²SCAN's do, so it probably exaggerates differences between layers. The slab's free faces can set its gap. The melt's height is fixed by an assumed volume for each oxide, which the added thickness mostly repeats.", "note": "This is one small glass. Its step scatters from glass to glass by 0.6 to 1.2 V, depending on the layer, so only the mean of many is a prediction. A state's shares are as the DFT code divides it among the atoms, and another division would give other shares.", "zero_of_the_shifts": "The blank only adds HfO₂ to HfO₂, which should shift nothing, yet its vacuum step lies 0.26 ± 0.05 V from that of the stack with no layer, for an unknown cause. So the zero of these shifts is unsure by about that much, and those from the blank were mostly more negative than the measured ones. This layer's mean shift is negative from the blank and positive from the stack with no layer, so the calculation doesn't show which way it moves a threshold.", "threshold_shift_of_all_cells_V": {"mean": -0.153, "standard_error": 0.071, "cells": 123, "mean_from_the_stack_with_no_layer": 0.115}, "r2SCAN": {"vacuum_step_hafnia_less_silica_eV": -0.873, "slab_gap_eV": 2.664, "highest_filled_state_shares": {"O": 0.96, "Si": 0.0, "Hf": 0.03, "Mo": 0.01, "Zr": 0.0}, "lowest_empty_state_shares": {"O": 0.36, "Si": 0.0, "Hf": 0.02, "Mo": 0.59, "Zr": 0.04}, "threshold_shift_V": -0.621, "largest_force_left_eV_per_angstrom": 0.955, "dopants": {"Mo": {"effective_coordination_number": 4.0, "oxygen_bond_angstrom": 1.8, "share_of_its_oxygens_on_Si": 0.06, "share_of_its_oxygens_on_Hf": 0.44}, "Zr": {"effective_coordination_number": 5.31, "oxygen_bond_angstrom": 2.079, "share_of_its_oxygens_on_Si": 0.06, "share_of_its_oxygens_on_Hf": 0.71}}, "Si_O_Si_bridges": 48, "oxygens_on_one_Si": 1, "O_O_bonds": 0}, "HSE06_on_that_structure": {"vacuum_step_hafnia_less_silica_eV": -0.938, "slab_gap_eV": 3.738}, "structure_from_the_learned_potentials": {"cell_angstrom": [10.5, 10.5, 30.0], "elements": "O Si Si O O Si Si O O Si O O Si O O O O O Si O O O O O O O O O Si O O Si O O O Si Si O O O Si O O O Si O O Si O O Si Si Si O Si O O O O Si O O Si Si Si O Si Si O O O O Hf Hf O Hf Hf O O O Hf Hf O O O O O O O O O O Hf O O O Hf Hf Hf O O O O O O Hf O Hf O O O O O O O O O Hf Hf Hf O O O Hf O O O Hf O O Hf Hf Hf O O Hf O O Hf O O Hf O Hf O O O Mo O O O O Zr O Zr Mo O O O O Mo O O Zr O Zr O Mo O O O O", "tags": "1000101111101001001100001010101011101111000010000101110001101010001001101211121122121222121222211212211122211212112222212111111212112122221111221111111111111111111111111111", "positions_angstrom": [[10.29, 0.063, 9.972], [2.773, 7.508, 6.059], [5.548, 6.995, 6.863], [3.584, 1.217, 7.804], [2.612, 1.334, 10.18], [3.217, 6.475, 8.569], [10.416, 4.99, 10.562], [5.318, 4.663, 16.409], [4.434, 10.074, 9.937], [4.676, 9.764, 11.52], [8.246, 2.535, 9.18], [2.497, 7.604, 7.658], [2.45, 1.334, 11.787], [8.548, 8.969, 5.901], [0.393, 4.509, 6.638], [10.423, 8.986, 12.149], [6.854, 7.806, 7.375], [10.115, 5.268, 9.0], [3.973, 1.036, 9.335], [4.532, 8.175, 11.898], [9.142, 8.653, 8.471], [6.147, 5.694, 6.101], [2.276, 0.732, 5.672], [8.913, 0.657, 7.438], [1.381, 4.344, 10.846], [10.33, 0.14, 5.294], [0.935, 0.936, 12.197], [8.212, 4.478, 7.345], [10.226, 0.001, 11.604], [4.796, 1.503, 5.522], [9.21, 4.055, 11.112], [2.027, 4.667, 6.591], [3.081, 6.814, 10.108], [8.756, 0.334, 12.124], [5.157, 2.066, 9.751], [0.05, 9.358, 8.892], [5.328, 3.678, 9.521], [3.42, 0.056, 12.365], [6.097, 10.332, 12.008], [2.074, 7.801, 12.188], [6.69, 4.342, 6.802], [7.545, 0.778, 5.178], [4.416, 7.71, 5.907], [2.776, 3.269, 6.182], [7.36, 0.632, 11.371], [5.593, 3.934, 7.944], [2.401, 5.958, 5.623], [9.656, 5.201, 7.453], [9.346, 6.672, 6.842], [7.258, 2.23, 11.59], [8.824, 0.057, 5.906], [2.903, 4.211, 11.408], [0.649, 7.81, 11.336], [0.872, 8.284, 9.803], [1.202, 10.078, 5.999], [2.55, 5.073, 8.079], [4.798, 6.534, 8.223], [10.41, 6.4, 11.358], [3.955, 4.226, 10.163], [6.364, 1.635, 5.935], [6.621, 4.305, 10.283], [6.475, 1.238, 7.517], [7.883, 3.318, 10.571], [3.366, 1.736, 6.288], [7.773, 1.135, 8.5], [0.888, 9.844, 7.589], [3.408, 7.01, 11.655], [8.456, 7.984, 7.167], [6.737, 3.186, 5.69], [3.397, 5.517, 12.282], [7.43, 0.202, 9.79], [1.851, 8.677, 5.406], [4.453, 3.409, 20.637], [4.562, 2.21, 24.396], [0.643, 2.436, 16.718], [7.978, 3.208, 20.636], [1.114, 8.269, 20.762], [2.811, 1.062, 24.821], [4.097, 9.096, 15.321], [1.09, 9.603, 19.255], [2.809, 10.128, 23.293], [6.314, 10.126, 23.292], [10.132, 5.414, 17.101], [4.562, 3.463, 22.815], [4.693, 7.518, 18.938], [6.314, 8.754, 24.762], [9.812, 8.753, 24.773], [8.073, 8.715, 22.81], [6.278, 4.578, 21.166], [2.81, 6.315, 24.822], [6.361, 9.816, 21.236], [4.562, 0.739, 23.006], [9.809, 4.873, 23.298], [8.061, 5.991, 23.002], [6.313, 1.062, 24.82], [2.859, 9.856, 21.151], [8.091, 8.516, 20.749], [4.561, 7.461, 24.393], [3.038, 6.253, 19.045], [1.054, 8.715, 22.81], [8.064, 3.465, 22.813], [9.798, 9.858, 21.135], [9.748, 2.087, 20.98], [2.707, 4.498, 17.641], [1.061, 0.742, 23.004], [2.808, 4.874, 23.3], [4.56, 5.988, 23.007], [1.023, 3.135, 20.72], [2.633, 7.72, 17.512], [6.313, 3.503, 24.768], [8.253, 1.856, 19.012], [8.064, 0.742, 23.001], [9.788, 7.298, 20.979], [2.982, 7.365, 20.787], [1.06, 3.464, 22.817], [2.807, 8.754, 24.761], [6.312, 6.313, 24.82], [8.064, 2.209, 24.395], [6.312, 4.875, 23.297], [8.104, 8.599, 17.266], [4.563, 8.714, 22.81], [1.711, 7.347, 14.797], [6.411, 7.312, 20.771], [6.412, 5.993, 19.251], [7.626, 7.848, 15.438], [0.47, 4.131, 18.979], [9.818, 4.627, 21.156], [8.063, 7.461, 24.393], [6.005, 2.126, 17.345], [9.807, 3.501, 24.771], [9.789, 0.569, 19.467], [2.785, 0.665, 19.525], [1.058, 7.462, 24.394], [2.719, 4.638, 20.899], [9.808, 6.309, 24.822], [9.812, 10.123, 23.295], [9.811, 1.058, 24.822], [1.059, 5.99, 23.006], [4.7, 8.652, 20.728], [1.033, 1.627, 19.249], [2.858, 10.377, 17.532], [9.775, 5.815, 19.467], [2.811, 3.504, 24.772], [1.061, 2.208, 24.399], [3.65, 2.521, 15.938], [1.365, 10.003, 15.244], [6.358, 9.686, 17.29], [0.997, 4.027, 17.115], [3.937, 2.348, 18.857], [2.822, 2.082, 21.052], [4.67, 10.13, 19.261], [2.932, 2.811, 12.261], [6.483, 0.805, 18.862], [9.729, 6.325, 14.091], [1.083, 9.273, 17.145], [4.572, 3.244, 17.15], [5.249, 6.634, 14.398], [6.511, 6.776, 17.365], [7.52, 5.062, 14.84], [1.175, 4.761, 15.373], [0.262, 6.42, 15.397], [1.064, 6.74, 19.3], [7.967, 9.84, 19.226], [2.593, 9.073, 14.183], [10.149, 7.818, 16.495], [4.344, 9.011, 17.345], [7.992, 4.697, 19.217], [6.551, 6.309, 15.462], [9.71, 10.048, 17.503], [8.381, 7.331, 18.905], [6.16, 2.122, 20.449], [4.731, 4.86, 19.101]]}, "structure_after_r2SCAN": {"cell_angstrom": [10.5, 10.5, 30.0], "elements": "O Si Si O O Si Si O O Si O O Si O O O O O Si O O O O O O O O O Si O O Si O O O Si Si O O O Si O O O Si O O Si O O Si Si Si O Si O O O O Si O O Si Si Si O Si Si O O O O Hf Hf O Hf Hf O O O Hf Hf O O O O O O O O O O Hf O O O Hf Hf Hf O O O O O O Hf O Hf O O O O O O O O O Hf Hf Hf O O O Hf O O O Hf O O Hf Hf Hf O O Hf O O Hf O O Hf O Hf O O O Mo O O O O Zr O Zr Mo O O O O Mo O O Zr O Zr O Mo O O O O", "tags": "1000101111101001001100001010101011101111000010000101110001101010001001101211121122121222121222211212211122211212112222212111111212112122221111221111111111111111111111111111", "positions_angstrom": [[10.275, 0.039, 9.97], [2.773, 7.508, 6.059], [5.548, 6.995, 6.863], [3.584, 1.217, 7.804], [2.571, 1.325, 10.111], [3.217, 6.475, 8.569], [10.398, 4.939, 10.557], [3.783, 5.305, 15.807], [4.432, 10.047, 9.834], [4.632, 9.705, 11.428], [8.236, 2.532, 9.174], [2.497, 7.604, 7.658], [2.422, 1.267, 11.725], [8.548, 8.969, 5.901], [0.393, 4.509, 6.638], [10.523, 8.946, 12.084], [6.854, 7.806, 7.375], [10.115, 5.268, 9.0], [3.963, 1.016, 9.33], [4.609, 8.121, 11.641], [9.142, 8.653, 8.471], [6.147, 5.694, 6.101], [2.276, 0.732, 5.672], [8.913, 0.657, 7.438], [1.339, 4.266, 10.819], [10.33, 0.14, 5.294], [0.89, 0.935, 12.146], [8.212, 4.478, 7.345], [10.201, -0.026, 11.602], [4.796, 1.503, 5.522], [9.178, 4.036, 11.109], [2.027, 4.667, 6.591], [3.106, 6.71, 10.158], [8.704, 0.178, 12.121], [5.178, 2.018, 9.741], [0.05, 9.358, 8.892], [5.305, 3.63, 9.512], [3.348, -0.029, 12.203], [6.028, 10.332, 11.955], [2.044, 7.7, 12.115], [6.69, 4.342, 6.802], [7.545, 0.778, 5.178], [4.416, 7.71, 5.907], [2.776, 3.269, 6.182], [7.327, 0.573, 11.361], [5.593, 3.934, 7.944], [2.401, 5.958, 5.623], [9.656, 5.201, 7.453], [9.346, 6.672, 6.842], [7.304, 2.174, 11.602], [8.824, 0.057, 5.906], [2.874, 4.116, 11.353], [0.673, 7.733, 11.231], [0.878, 8.23, 9.718], [1.202, 10.078, 5.999], [2.55, 5.073, 8.079], [4.798, 6.534, 8.223], [10.373, 6.361, 11.338], [3.895, 4.122, 10.082], [6.364, 1.635, 5.935], [6.582, 4.253, 10.301], [6.475, 1.238, 7.517], [7.859, 3.289, 10.58], [3.366, 1.736, 6.288], [7.773, 1.135, 8.5], [0.888, 9.844, 7.589], [3.485, 6.931, 11.804], [8.456, 7.984, 7.167], [6.737, 3.186, 5.69], [3.396, 5.355, 12.247], [7.444, 0.184, 9.768], [1.851, 8.677, 5.406], [3.008, 4.17, 20.185], [3.149, 3.004, 23.949], [-0.639, 2.979, 16.485], [6.581, 3.983, 20.208], [-0.305, 9.042, 20.308], [1.398, 1.856, 24.373], [3.169, 9.47, 15.099], [-0.337, 10.336, 18.776], [1.396, 10.921, 22.845], [4.901, 10.92, 22.844], [8.656, 6.122, 16.73], [3.148, 4.257, 22.367], [3.301, 8.27, 18.564], [4.901, 9.547, 24.314], [8.399, 9.546, 24.325], [6.66, 9.509, 22.362], [4.843, 5.394, 20.692], [1.396, 7.108, 24.374], [4.983, 10.651, 20.716], [3.149, 1.532, 22.558], [8.396, 5.666, 22.85], [6.648, 6.785, 22.554], [4.9, 1.855, 24.372], [1.424, 10.613, 20.706], [6.705, 9.252, 20.315], [3.148, 8.254, 23.946], [1.608, 7.001, 18.6], [-0.36, 9.508, 22.362], [6.651, 4.259, 22.365], [8.423, 10.621, 20.707], [8.328, 2.84, 20.562], [1.208, 5.272, 17.055], [-0.352, 1.536, 22.556], [1.395, 5.668, 22.852], [3.147, 6.782, 22.559], [-0.387, 3.897, 20.31], [1.271, 8.468, 17.035], [4.9, 4.296, 24.32], [6.846, 2.593, 18.613], [6.651, 1.535, 22.554], [8.362, 8.06, 20.488], [1.564, 8.138, 20.32], [-0.353, 4.257, 22.37], [1.394, 9.548, 24.314], [4.898, 7.107, 24.372], [6.651, 3.002, 23.947], [4.898, 5.669, 22.849], [6.826, 9.428, 16.84], [3.15, 9.507, 22.362], [0.443, 7.38, 14.534], [5.011, 8.104, 20.374], [4.971, 6.718, 18.88], [6.128, 8.524, 15.07], [-0.979, 4.833, 18.54], [8.405, 5.395, 20.693], [6.65, 8.254, 23.945], [4.514, 2.811, 17.023], [8.394, 4.294, 24.323], [8.419, 1.342, 19.06], [1.362, 1.434, 19.09], [-0.355, 8.256, 23.946], [1.282, 5.415, 20.414], [8.395, 7.103, 24.374], [8.399, 10.916, 22.847], [8.398, 1.851, 24.375], [-0.354, 6.783, 22.558], [3.28, 9.425, 20.317], [-0.37, 2.378, 18.893], [1.468, 11.123, 17.074], [8.356, 6.562, 18.966], [1.398, 4.297, 24.325], [-0.352, 3.002, 23.952], [2.212, 3.117, 15.502], [0.409, 10.07, 14.708], [5.03, 10.407, 16.995], [-0.48, 4.65, 16.687], [2.391, 3.172, 18.42], [1.429, 2.838, 20.656], [3.244, 10.925, 18.876], [2.929, 2.724, 12.217], [5.131, 1.478, 18.574], [8.276, 7.151, 13.608], [-0.228, 10.007, 16.613], [3.114, 3.918, 16.676], [3.786, 7.301, 13.7], [4.876, 7.309, 16.89], [6.091, 5.842, 14.583], [-0.765, 5.138, 14.916], [-1.265, 7.003, 14.974], [-0.347, 7.49, 18.844], [6.704, 10.56, 18.783], [1.756, 8.865, 14.021], [8.798, 8.491, 16.01], [3.007, 9.756, 17.038], [6.568, 5.447, 18.781], [5.03, 7.052, 15.05], [8.339, 10.804, 16.923], [6.892, 8.056, 18.391], [4.734, 2.931, 20.014], [3.279, 5.609, 18.617]]}, "run_times": ["melt and quench of 2 cells with the learned potential PET-MAD, 64 runs (172 atoms): 2,144 to 6,633 s each on 4 vCPUs (AMD EPYC, Intel Xeon).", "r²SCAN relaxation, 127 runs (172 atoms): 118 to 975 s each on 16 vCPUs (AMD EPYC, Intel Xeon).", "HSE06 single point, 4 runs (172 atoms): 532 to 841 s each on 16 vCPUs (AMD EPYC)."]}